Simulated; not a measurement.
{"material": "amorphous C₆₄Si₁₉B₁₇ at 2.982 g/cm³", "nominal_atomic_percent": {"B": 17.0, "C": 64.0, "Si": 19.0}, "how_its_cells_were_made": "Learned potentials (NEPs) cooled 6 melts of about 100 atoms (starting temperature 4100 to 4600 K) at 9 to 38 K/ps, at the stated density. Of several coolings of each, the amorphous one of lowest energy was annealed by the learned potential PET-MAD. The amorphous ones were 4 from NEP89 and 2 from the NEP fitted to PBEsol. VASP, in r²SCAN+rVV10 without spin, then relaxed each glass's atoms at 0 K. Springs hindered gas molecules from forming while it was hot. The density is an input. So fast a quench leaves far more dangling bonds than a real film has, and the composition may really crystallise or unmix.", "cell": "Number 4 of 6. One cell's values scatter about the glass's.", "atoms_in_the_cell": {"B": 18, "C": 65, "Si": 19}, "structure": {"method": "A learned potential's quench, last relaxed in r²SCAN+rVV10 by our DFT code.", "cubic_cell_side_angstrom": 9.436, "positions_angstrom": {"B": [[2.06, 5.99, 7.51], [7.1, 7.94, 5.96], [6.67, 6.65, 1.58], [1.24, 3.56, 1.44], [8.26, 1.96, 5.35], [1.08, 3.54, 6.06], [7.02, 3.51, 0.2], [4.03, 6.76, 1.27], [3.15, 9.27, 0.36], [6.31, 1.95, 0.4], [6.9, 5.29, 6.91], [8.95, 1.33, 2.51], [2.29, 2.37, 4.87], [3.54, 0.37, 6.61], [8.94, 6.43, 6.61], [4.65, 7.54, 5.68], [4.21, 5.95, 3.77], [5.6, 2.9, 7.35]], "C": [[0.97, 6.52, 1.65], [8.51, 3.59, 9.39], [8.89, 0.23, 0.74], [1.11, 8.48, 7.21], [4.12, 3.04, 6.72], [2.11, 4.83, 6.28], [3.84, 8.51, 3.02], [4.66, 0.47, 7.76], [6.99, 2.78, 1.69], [0.98, 1.1, 2.98], [3.7, 7.01, 2.79], [8.23, 8.79, 6.52], [8.03, 6.17, 8.98], [0.99, 5.89, 8.6], [2.36, 4.63, 3.25], [8.69, 0.76, 6.55], [2.1, 7.65, 6.65], [8.1, 3.35, 6.42], [1.57, 6.28, 0.43], [1.8, 0.29, 9.23], [0.18, 1.1, 5.51], [9.23, 3.28, 1.07], [8.4, 2.73, 2.15], [6.77, 7.15, 3.08], [5.98, 1.05, 7.54], [4.06, 1.12, 5.12], [4.54, 5.87, 7.96], [2.24, 1.28, 6.99], [1.89, 2.24, 3.39], [6.91, 1.76, 4.53], [5.7, 3.21, 8.91], [1.27, 0.43, 7.85], [3.73, 4.49, 3.5], [4.85, 2.49, 0.48], [9.07, 6.69, 1.82], [8.01, 6.5, 0.91], [1.37, 3.64, 3.04], [2.44, 3.59, 0.57], [5.84, 8.49, 5.27], [1.36, 1.9, 5.93], [3.75, 2.61, 5.28], [2.96, 6.45, 0.28], [3.29, 6.16, 8.38], [6.83, 5.88, 8.33], [9.26, 1.08, 7.9], [9.14, 6.0, 8.13], [6.59, 0.07, 2.05], [5.6, 6.25, 8.79], [7.13, 4.57, 3.62], [9.24, 7.98, 6.97], [4.42, 3.35, 4.11], [6.65, 3.79, 6.46], [3.04, 9.37, 1.97], [0.88, 0.16, 0.83], [2.98, 2.49, 7.61], [3.38, 8.21, 6.24], [7.47, 6.44, 6.04], [4.81, 6.07, 5.15], [8.34, 0.64, 8.96], [6.87, 0.75, 8.81], [8.13, 0.05, 2.04], [9.06, 3.6, 5.39], [5.45, 6.98, 0.64], [1.6, 0.16, 2.06], [4.4, 9.37, 9.02]], "Si": [[5.9, 8.9, 0.44], [3.02, 9.03, 4.61], [6.13, 1.62, 2.81], [8.48, 7.91, 3.05], [3.84, 1.71, 3.05], [1.21, 6.3, 5.52], [5.7, 8.53, 3.38], [8.85, 3.88, 3.59], [9.19, 3.0, 7.87], [1.89, 3.94, 8.18], [6.63, 6.06, 4.5], [1.96, 6.41, 3.17], [0.68, 9.21, 4.3], [3.22, 1.98, 9.34], [5.85, 0.8, 5.67], [6.33, 4.6, 1.96], [4.06, 4.91, 6.4], [4.09, 4.13, 1.35], [6.2, 3.45, 4.69]]}}, "density": {"method": "It's an input.", "g_per_cm3": 2.98}, "pressure": {"method": "The static pressure at that density, in r²SCAN+rVV10 by our DFT code.", "known_error": "It was within 1.5 GPa of VASP's in 19 films. It depends on the quench, and isn't a prediction of a deposited film's stress.", "caution": "Some of these results are doubtful; see the notes after them.", "gpa": 15.6, "notes_on_the_results": {"caution": ["At this density the quenched network is strongly compressed, so the values below aren't those of a film that is free of stress."]}}, "thermal_conductivity": {"method": "Calculated by the harmonic theory of Allen and Feldman, in r²SCAN+rVV10 without spin, by our plane-wave PAW DFT code. That relaxed the cell's atoms again at its volume, to 0.003 eV/Å, and found its force constants by perturbation theory, at 500 eV and the k-point (¼, ¼, ¼). They were interpolated to 4×4×4 wavevectors. The long-ranged forces of the Born charges are left out in this cell, where the filled and empty levels at that k-point, which may be a defect's, lie within 0.5 eV, and the levels there are smeared by 0.05 eV. A mode's diffusivity sums its couplings to the others by the heat flux, and we gave that sum's delta function a Gaussian's standard deviation of 2.2 meV, which is four spacings of the lower half of the modes. The modes have Bose–Einstein statistics, and the structure is frozen at every temperature. Anharmonicity, the long free paths of sound waves, any electrons' heat and a film's interfaces are left out.", "known_error": "It failed its check, and can read far too low. For 17 films of silicon nitride, silicon and carbon at room temperature, it gave a median 0.7 of the measured value, and 0.4 to 1.0 for eight in ten. It told them apart no better than one constant does. Hydrogenated silicon came out at a third of the measured value, and a bulk diamond-like carbon at under a tenth. Three carbon films read 0.8 to 1.5 at room temperature, and 0.4 to 0.9 at 100 K.", "cautions": ["Some of these results are doubtful; see the notes after them."], "at_300_k_w_per_m_k": 1.55, "along_x_y_and_z_at_300_k_w_per_m_k": [2.06, 1.12, 1.46], "by_temperature_w_per_m_k": {"100 K": 0.484, "150 K": 0.831, "200 K": 1.13, "250 K": 1.36, "300 K": 1.55, "400 K": 1.8, "500 K": 1.95, "600 K": 2.05}, "notes_on_the_results": {"cautions": ["In this cell, halving or doubling the Gaussian changes the value at 100 K by 21%."]}}, "run_times": ["r²SCAN+rVV10 relaxation, perturbation theory and Allen–Feldman sums in our DFT code (102 atoms): 379 s on 16 vCPUs (AMD EPYC)."]}